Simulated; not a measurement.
{"formula": "TiPt12In3", "space_group": "P4/mmm", "property": "Bader charges", "method": {"name": "r²SCAN, with Bader's analysis of the density", "program": "our DFT code", "known_error": "In our tests on over 100 crystals, our DFT code's and VASP's mean charges of an element differed by 0.01 e in the median, and by about 0.3 e at most, in perchlorates, where our DFT code's match a calculation with all the electrons."}, "notes": ["Sites are numbered by element in the order of the structure's list, and are given only where an element's atoms differ by 0.05 e or more.", "A Bader charge is not an oxidation state: in a salt it's usually smaller, and in an alloy it also counts how the atoms share the space.", "Our own script averages the atoms' charges, and gives any maximum of the density on a bond between two like atoms of a non-metal or metalloid to those atoms.", "Electrons between the atoms, as in an electride, count as an atom's unless the density has a maximum there.", "The values leave out spin–orbit coupling."], "structure": {"cell": {"a": 3.99, "c": 15.961}, "sites": [["Ti", "1a", 0, 0, 0], ["Pt", "1c", 0.5, 0.5, 0], ["Pt", "1d", 0.5, 0.5, 0.5], ["Pt", "2h", 0.5, 0.5, 0.2456], ["Pt", "4i", 0, 0.5, 0.1174], ["Pt", "4i", 0, 0.5, 0.3735], ["In", "1b", 0, 0, 0.5], ["In", "2g", 0, 0, 0.2485]], "relaxed_in": "r²SCAN", "starting_structure": "a calculated one from the Alexandria database"}, "values": {"mean_charges_e": {"Ti": 1.71, "Pt": -0.43, "In": 1.13}, "charges_of_unlike_sites_e": {"Pt1": -0.44, "Pt2": -0.39, "Pt3": -0.43, "Pt4": -0.47, "Pt5": -0.39}, "mean_basin_volumes_Å3": {"Ti": 8.7, "Pt": 17.2, "In": 12.8}}, "ground_state": {"method": "r²SCAN", "program": "our DFT code", "energy_above_hull_meV_per_atom": 0, "magnetic_order": "none"}, "run_times": {"this_property": ["Our DFT code, r²SCAN single point with Bader charges (16 atoms, 864 k-points): 26 s on 16 vCPUs (Intel Xeon)."]}}